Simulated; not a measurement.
{"formula": "YRhH3", "space_group": "Cmcm", "property": "relaxed structure and formation energy", "method": {"name": "r²SCAN", "program": "dft", "known_error": "On compounds other than oxides and halides in our tests, it missed measured formation enthalpies by 0.06 eV per atom and volumes by 1.6% on average. Its competing phases and elements may have used any of our builds. Put on one zero, their energies agreed within 0.13 meV per atom in nine of ten, but about one magnetic run in fifty ended in another state."}, "notes": ["A learned potential took the relaxation's first steps, and DFT finished it. No distortion of lower symmetry was looked for, except any that an order of spins or orbitals brings, so the crystal may be unstable against one.", "The hull is built from a list of measured and predicted phases of these elements, in the same method. Most of those were relaxed by a learned potential and then loosely by DFT, which in a few left the potential's cell as it was.", "In our tests the cohesive energies of 22 transition metals missed by 0.4 eV per atom on average, and a compound carries its elements' errors in proportion.", "The states at the Fermi level are averaged over about 0.1 eV.", "The formation energy leaves out zero-point energy, which matters with so much hydrogen.", "A label such as H1 counts that element's sites, in the structure's order.", "The formation energy is relative to hcp Y (ferromagnetic in r²SCAN, unlike the real metal; the moments lower that metal by about 40 meV per Y atom), fcc Rh and H₂ molecules.", "Our list of phases has no other structure of this formula, so none was compared."], "values": {"formation_energy_eV_per_atom": -0.703, "energy_above_hull_meV_per_atom": 0, "cohesive_energy_eV_per_atom": 4.02, "band_gap_eV": 0.0, "states_at_fermi_level_per_eV_per_atom": 0.1, "unenhanced_sommerfeld_coefficient_mJ_per_K2_per_mol_of_atoms": 0.23, "density_g_per_cm3": 6.45, "volume_Å3_per_atom": 10.03, "magnetic_order": "none", "dimensions_of_bonding": 3, "is_polar": false, "nearest_neighbours_Å": {"Rh–H": 1.66, "Y–H": 2.31}, "neighbours": {"Y": "9 H at 2.31 to 2.40 Å and 7 Rh (4 at 3.05, 2 at 3.06 and 1 at 3.26 Å)", "Rh": "4 H (2 at 1.66 and 2 at 1.90 Å), 2 Rh at 2.99 Å and 7 Y (4 at 3.05, 2 at 3.06 and 1 at 3.26 Å)", "H1": "2 Rh at 1.90 Å (178° apart) and 3 Y (1 at 2.37 and 2 at 2.39 Å)", "H2": "1 Rh at 1.66 Å and 3 Y (2 at 2.31 and 1 at 2.40 Å)"}, "shortest_distances_of_other_pairs_Å": {"Y–Y": 3.74}, "lowest_mixture_of_other_formulas": [{"formula": "YRhH4", "space_group": "Cmcm", "share_of_atoms": 0.72, "formation_energy_eV_per_atom": -0.588, "structure_is_from": "Alexandria"}, {"formula": "YH3", "space_group": "P6_3cm", "share_of_atoms": 0.16, "formation_energy_eV_per_atom": -0.714, "structure_is_from": "the Materials Project"}, {"formula": "YRh2", "space_group": "Fd-3m", "share_of_atoms": 0.12, "formation_energy_eV_per_atom": -0.774, "structure_is_from": "the Materials Project"}], "energy_above_that_mixture_meV_per_atom": -72}, "structure": {"cell": {"a": 3.807, "b": 11.327, "c": 4.653}, "sites": [["Y", "4c", 0, 0.1292, 0.25], ["Rh", "4c", 0, 0.4173, 0.25], ["H", "4c", 0, 0.9203, 0.25], ["H", "8f", 0, 0.3138, 0.5037]], "relaxed_in": "r²SCAN", "before_relaxation": {"source": "a calculated one from the Alexandria database", "space_group": "Cmcm", "cell": {"a": 3.833, "b": 11.314, "c": 4.65}, "sites": [["Y", "4c", 0, 0.1296, 0.25], ["Rh", "4c", 0, 0.4173, 0.25], ["H", "4c", 0, 0.9202, 0.25], ["H", "8f", 0, 0.3128, 0.5075]]}}, "notes_on_the_results": {"notes": ["Through its 9 H, Y shares edges with 8 Y and 5 Rh, and corners with 2 Y and 2 Rh. Through its 4 H, Rh shares edges with 5 Y, and corners with 2 Y and 2 Rh (Rh–H–Rh 178°).", "The relaxed crystal is itself among the listed phases, one from Alexandria.", "No lower state came from starting with parallel spins."]}, "run_times": {"relaxation_and_ground_state": ["The learned potential PET-MAD, first guess at the structure, which DFT may not use (10 atoms): 7 s on 4 vCPUs (AMD EPYC).", "r²SCAN single point, 5 runs (10 atoms): from 3 s (324 k-points, light settings) to 6 s (864 k-points) on 4 vCPUs (AMD EPYC), summing to 24 s.", "r²SCAN relaxation, 2 runs (10 atoms): 21 s (864 k-points, 4 steps) and 25 s (420 k-points, 6 steps) on 16 vCPUs (Intel Xeon).", "r²SCAN single point with band energies (10 atoms, 480 k-points, bands at 318 k-points): 6 s on 16 vCPUs (Intel Xeon).", "Together these used 16 vCPU-minutes."]}}